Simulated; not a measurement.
{"formula": "Tl5AuBr8", "space_group": "I-4", "property": "orbital make-up of the electronic states", "method": {"name": "r²SCAN+rVV10, with Löwdin's projections of the states", "program": "our DFT code", "known_error": "In our tests on 61 crystals, our DFT code and VASP agreed within 0.05 eV on a centre and 1 point on a share nine times in ten, but another choice of orbitals often changes a share by 10 to 60% of itself, and typically moves a centre by 0.1 eV, or by 0.3 for an early metal's d and 0.7 for a metal's p."}, "notes": ["Our DFT code projects the states on free atoms' orbitals, made orthogonal by Löwdin's method, and our own script averages over energy, so counts and shares are approximate.", "A shell's centre is the mean energy of the middle 80% of its filled states, over all its element's atoms, and its marks are the means around their 10% and 90% points. Its count includes its share of the bonds, so a formally empty shell has one too.", "Energies are from the valence-band top, and states are counted down to −12 eV, or −17 for Tl 6s, Tl 6p and Br 4p. A shell may have gaps between its marks, so its centre is a mean and needn't be a level. Weight in a distant band can pull a mark far out, and the centre too.", "The shares of the highest filled and the lowest empty state are means over any states that are degenerate with them. Those within 0.3 eV can differ, since a flatter band nearby can outweigh that state.", "The rest of the states lies in shells that aren't named, such as most elements' outer s, or in no orbital, as between the atoms. Most metals' empty p shells aren't projected on, so their neighbours' counts and shares take in part of that weight.", "These states are calculated without spin–orbit coupling, which would split Au 5d, Br 4p and Tl 6p."], "caution": "The crystal's structure or ground state is in some doubt; see the notes after the results.", "values": {"filled_shells": {"Tl 6s": {"electrons_per_atom": 1.9, "centre_eV": -3.76, "lower_mark_eV": -5.2, "upper_mark_eV": -0.6}, "Tl 6p": {"electrons_per_atom": 0.9, "centre_eV": null, "lower_mark_eV": null, "upper_mark_eV": -1.0}, "Au 5d": {"electrons_per_atom": 9.2, "centre_eV": -4.83, "lower_mark_eV": -6.3, "upper_mark_eV": -2.7}, "Br 4p": {"electrons_per_atom": 5.3, "centre_eV": -2.14, "lower_mark_eV": -4.8, "upper_mark_eV": -0.8}}, "shares_within_0.3_eV_of_the_valence_band_top_percent": {"Br 4p": 66, "Tl 6s": 28, "Tl 6p": 4, "Au 5d": 1, "the rest": 1}, "shares_within_0.3_eV_of_the_conduction_band_bottom_percent": {"Br 4p": 66, "Au 5d": 26, "Tl 6p": 3, "Tl 6s": 2, "the rest": 3}, "shares_of_the_highest_filled_state_percent": {"Br 4p": 69, "Tl 6s": 27, "Tl 6p": 3, "the rest": 1}, "shares_of_the_lowest_empty_state_percent": {"Br 4p": 65, "Au 5d": 25, "Tl 6p": 5, "Tl 6s": 1, "the rest": 4}}, "structure": {"cell": {"a": 9.35, "c": 10.455}, "sites": [["Tl", "2a", 0, 0, 0], ["Tl", "8g", 0.1089, 0.2574, 0.6002], ["Au", "2c", 0, 0.5, 0.25], ["Br", "8g", 0.0579, 0.2435, 0.2579], ["Br", "8g", 0.0743, 0.3101, 0.8989]], "relaxed_in": "r²SCAN+rVV10", "starting_structure": "a calculated one from the Alexandria database"}, "ground_state": {"method": "r²SCAN+rVV10", "program": "our DFT code", "energy_above_hull_meV_per_atom": 42, "magnetic_order": "none"}, "notes_on_the_results": {"notes": ["Part of Tl 6p lies far down, among the s bands, which pull its lower mark down to −14.4 eV, and can pull its centre too, which comes out at −4.20 eV, so neither is given as a value.", "The remaining notes are on the crystal's structure and ground state.", "In r²SCAN+rVV10, a gap as narrow as this crystal's is often half the real one, or less."]}, "run_times": {"this_property": ["Our DFT code, r²SCAN+rVV10 single point with density of states (14 atoms, 5×5×5 k-mesh, 9×9×9 k-mesh for the density of states): 78 s on 16 vCPUs (Intel Xeon)."]}}